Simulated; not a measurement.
{"formula": "Ca3TaN3", "space_group": "Cmcm", "property": "effective masses", "method": {"name": "r²SCAN without spin–orbit coupling or phonons, as the bare bands' conductivity masses, averaged over each edge's carriers at 300 K", "program": "The DFT code and BoltzTraP2 26.3.1", "known_error": "Our tests don't cover masses that fail their checks, or that are from a gap under 0.1 eV."}, "notes": ["Carrier masses, by BoltzTraP2 on the DFT code's bands in r²SCAN without spin–orbit coupling, whose gap is 0.97 eV. They are averaged over the carriers in all of a band edge's valleys at 300 K, with one relaxation time. Below, k is in the reciprocal axes of the conventional cell. The figures in these notes are only a guide, and aren't given as values."], "caution": "Some of these results are doubtful; see the notes after them.", "structure": {"cell": {"a": 8.738, "b": 10.627, "c": 5.146}, "sites": [["Ca", "4c", 0, 0.107, 0.25], ["Ca", "8g", 0.2194, 0.3889, 0.25], ["Ta", "4c", 0, 0.6918, 0.25], ["N", "4c", 0, 0.874, 0.25], ["N", "8g", 0.2032, 0.6174, 0.25]], "relaxed_in": "r²SCAN", "starting_structure": "a calculated one, made by putting other elements into a structure from the Materials Project or the Crystallography Open Database and relaxing it with the learned potential PET-OMat"}, "values": {"electron_mass_mₑ": null, "hole_mass_mₑ": null}, "ground_state": {"method": "r²SCAN", "program": "dft", "energy_above_hull_meV_per_atom": 17, "magnetic_order": "none"}, "notes_on_the_results": {"notes": ["Electrons, whose edge lies at a point near k = (0.07, 0, 0.48): 0.15 mₑ along c, 2.53 along b and 4.04 along a, with a harmonic mean of 0.42. Their density-of-states mass, with all bands and valleys, is 1.76 mₑ. At the edge's own wavevector, the next band lies 0.08 eV higher. Among the states within 0.1 eV of the edge, that vertical distance falls to zero.", "Holes, whose edge lies at a point near k = (0.07, 0, 0.48): 0.20 mₑ along c, 18.3 along b and 39.3 along a, with a harmonic mean of 0.60. Their density-of-states mass, with all bands and valleys, is 4.89 mₑ. At the edge's own wavevector, the next band lies 0.07 eV lower. Among the states within 0.1 eV of the edge, that vertical distance falls to zero.", "The interpolation failed our checks on a uniform k-mesh of 200 points, so these masses are from one of 1,600, with any finer points near the band edges.", "These masses aren't settled, since they fail our usual checks: the electrons' interpolated slopes are too far from the calculated ones.", "The remaining notes are on the crystal's structure and ground state.", "At its size, the gap in r²SCAN is typically 20 to 40% too narrow, by our tests, and can be under half the real one."]}, "run_times": {"this_property": ["r²SCAN single point with band energies, 4 runs (14 atoms, 48 k-points): from 10 s (bands at 2 k-points) to 21 s (bands at 45 k-points) on 4 vCPUs (AMD EPYC), summing to 53 s.", "r²SCAN single point with band energies, 25 runs (14 atoms, 48 k-points): from 10 s (bands at 251 k-points) to 47 s (bands at 1,475 k-points) on 16 vCPUs (AMD EPYC), summing to 10 min.", "BoltzTraP2, band interpolation and Boltzmann transport (14 atoms, 4 bands, 714 irreducible k-points): 16 s on 4 vCPUs (Intel Xeon).", "BoltzTraP2, band interpolation and Boltzmann transport, 2 runs (14 atoms, 4 bands): 96 s (2,014 irreducible k-points) and 11 min (5,091 irreducible k-points) on 32 vCPUs.", "Together these used 9.8 vCPU-hours."]}}